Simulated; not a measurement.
{"formula": "LaAgO2", "space_group": "P6_3/mmc", "property": "Seebeck coefficient against doping and temperature", "of": {"carriers": "electrons"}, "method": {"name": "Boltzmann equation at a constant relaxation time, on HSE06's bands with spin–orbit coupling", "program": "The DFT code and BoltzTraP2 26.3.1", "known_error": "In our only tests with gaps over 1 eV in r²SCAN, on three oxides and TiCoSb, whose gaps reach 2.2 eV, it fell short of all 14 measured coefficients, typically by a third. Our tests had bands that were fitted to HSE06's levels at fewer k-points. Our checks add no k-points between the lines that a note describes, so a value can occasionally be off by several times what they show, above all where many bands cross near an edge, as in a supercell."}, "notes": ["Each mass is that of one parabolic band with as many electrons and the same conductivity or Seebeck coefficient.", "The values without an axis are for grains of all orientations side by side.", "While one sign of carrier conducts, the coefficient depends on how the relaxation time changes with energy, and not on its length. The second set of values has scattering in proportion to the density of states, which in doped crystals missed measurements by more, nearly always falling short, and sometimes had the wrong sign.", "The highest power factor is sought among the dopings of 10¹⁷ to 10²¹ per cm³ that give the coefficient the carriers' own sign, and leave the Fermi level within 0.5 eV of the gap.", "Doping only moves the Fermi level in the static crystal's bands, which is crude at 10²¹ per cm³. Phonon drag and polarons are left out, and whether the crystal can be so doped or so heated isn't calculated.", "The remaining notes are on the crystal's structure and ground state.", "r²SCAN puts Cu's and Ag's filled d levels too high, so such a compound's gap is typically 0.8 to 1.5 eV too narrow, and can close."], "values": {"net_doping_per_cm3": [1e+18, 1e+19, 1e+20, 1e+21], "seebeck_coefficient_microvolt_per_K": {"300 K": [-582, -385, -198, -61], "600 K": [-676, -478, -284, -113], "900 K": [-731, -533, -336, -154]}, "seebeck_coefficient_with_scattering_by_density_of_states_microvolt_per_K": {"300 K": [-503, -310, -144, -28], "600 K": [-611, -414, -223, -60], "900 K": [-666, -468, -272, -91]}, "seebeck_coefficient_by_axis_microvolt_per_K": {"a": {"300 K": [-586, -388, -200, -59], "600 K": [-675, -477, -282, -109], "900 K": [-726, -528, -331, -148]}, "c": {"300 K": [-574, -378, -196, -65], "600 K": [-680, -482, -288, -122], "900 K": [-741, -543, -347, -167]}}, "conductivity_over_relaxation_time_1e18_per_ohm_m_s": {"300 K": [0.036, 0.36, 3.5, 31], "600 K": [0.032, 0.32, 3.2, 28], "900 K": [0.028, 0.28, 2.7, 24]}, "conductivity_over_relaxation_time_by_axis_1e18_per_ohm_m_s": {"a": {"300 K": [0.038, 0.38, 3.7, 32], "600 K": [0.034, 0.34, 3.4, 29], "900 K": [0.029, 0.29, 2.8, 24]}, "c": {"300 K": [0.033, 0.33, 3.1, 28], "600 K": [0.029, 0.29, 2.9, 26], "900 K": [0.026, 0.26, 2.6, 23]}}, "fermi_level_above_the_conduction_band_bottom_eV": {"300 K": [-0.1, -0.04, 0.03, 0.17], "600 K": [-0.27, -0.15, -0.02, 0.15], "900 K": [-0.47, -0.29, -0.1, 0.11]}, "conductivity_mass_in_electron_masses": {"300 K": [0.78, 0.78, 0.8, 0.92], "600 K": [0.87, 0.87, 0.88, 1.0], "900 K": [1.0, 1.0, 1.0, 1.2]}, "seebeck_mass_in_electron_masses": {"300 K": [2.0, 2.0, 2.0, 2.1], "600 K": [2.1, 2.1, 2.1, 2.1], "900 K": [2.1, 2.1, 2.1, 2.1]}, "highest_power_factor_over_relaxation_time_1e10_W_per_m_K2_s": {"300 K": 15, "600 K": 38, "900 K": 57}, "doping_at_that_power_factor_per_cm3": {"300 K": 2e+20, "600 K": 6e+20, "900 K": 9e+20}, "seebeck_coefficient_at_that_power_factor_microvolt_per_K": {"300 K": -136, "600 K": -151, "900 K": -165}, "gap_of_these_bands_eV": 4.19}, "structure": {"cell": {"a": 3.82, "c": 12.306}, "sites": [["Ag", "2c", "1/3", "2/3", 0.25], ["La", "2a", 0, 0, 0], ["O", "4f", "1/3", "2/3", 0.0843]], "relaxed_in": "r²SCAN", "starting_structure": "a calculated one from the Materials Project"}, "ground_state": {"method": "r²SCAN", "program": "dft", "energy_above_hull_meV_per_atom": 23, "magnetic_order": "none"}, "notes_on_the_results": {"notes": ["HSE06's levels were calculated at every k-point. A rough fit to them, from r²SCAN's bands, served only to choose the first of those k-points.", "The bands have a gap of 4.19 eV, against a gap of 3.23 eV in r²SCAN with spin–orbit coupling. HSE06 places f bands only roughly, so these results would be unreliable if the narrow f bands of La lay near a band edge, which this calculation doesn't tell.", "The sums count the calculated bands' states within 1.2 eV of the band edges, with BoltzTraP2's limit on the Fermi function's argument (fd._FD_XMAX) set to 60. For the second set, our script finds the mean squared velocity at each energy in bins of 0.005 meV, on up to eight randomly shifted k-meshes.", "BoltzTraP2 interpolated the bands from 245 k-points that symmetry leaves distinct, and misses further points near the edges by about 1 meV. The crystal's lattice planes lie up to 12.3 Å apart, so each k-point near a band edge was put on a line of 12 across the zone, at right angles to those planes. As a check, the sums were repeated with lines of half as many, and with a Fourier series that is smoother from one line to the next, each time with other random shifts. That changes the given tables of Seebeck coefficients and conductivities by 4% or less, with a coefficient's size taken as at least 86 μV/K and at most 500."]}, "run_times": {"this_property": ["r²SCAN+SOC single point with band energies, 4 runs (8 atoms, 72 k-points): from 10 s (bands at 28 k-points) to 12 s (bands at 44 k-points) on 16 vCPUs (AMD EPYC), summing to 44 s.", "r²SCAN+SOC single point with band energies (8 atoms, 72 k-points, bands at 10 k-points): 17 s on 4 vCPUs (AMD EPYC).", "Gaussian-process model of a hybrid's correction to the bands, 4 runs: 1 to 2 s each on 4 vCPUs (AMD EPYC), summing to 6 s.", "HSE06+SOC single point with band energies, 3 runs (8 atoms, 50 k-points, light settings): from 71 s (bands at 12 k-points) to 85 s (bands at 18 k-points) on 16 vCPUs (AMD EPYC), summing to 4.0 min.", "HSE06+SOC single point with band energies, 3 runs (8 atoms, 50 k-points, light settings): from 4.5 min (bands at 91 k-points) to 9.5 min (bands at 120 k-points) on 16 vCPUs (Intel Xeon), summing to 20 min.", "BoltzTraP2, band interpolation and Boltzmann transport, 3 runs (8 atoms, 9 bands): from 31 s (245 irreducible k-points) to 32 s (167 irreducible k-points) on 4 vCPUs (AMD EPYC), summing to 94 s.", "Together these used 6.7 vCPU-hours."]}}